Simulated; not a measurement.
{"film": "amorphous CaMgSi₂O₆", "guest": "Nb", "method": "Plane-wave PAW DFT in our DFT code, at Γ, in fixed periodic cells with one added atom of the guest. Many starts were proposed by a learned potential, and r²SCAN found every structure here, with a cutoff of 330 eV, coarse grids and a held total spin. Energies are single points at those structures, with a free spin and the program's search for lower electronic states, in r²SCAN, r²SCAN+rVV10 and PBEsol at 570 eV, and in HSE06 and DD-PBE0 at 510 eV. (The cutoffs are smooth, and the program's warnings quote their upper ends, 10% higher.) Another method may prefer another site, spin or path than r²SCAN's. DD-PBE0 is PBE0 with 1/ε∞ of exact exchange, here 0.38. A full shell with a wide gap was tested for a magnetic state only in r²SCAN. There is no spin–orbit coupling, and no thermal or zero-point term. A cell's highest filled and lowest empty Kohn–Sham levels are given where they lie at the guest, shifted for its images, which can put them outside the gap.", "cells": "The film is modelled by 6 periodic cells, with no surface, which were chosen from 8 for a low energy, a wide gap and few dangling bonds. First the learned potential PET-MAD-S 1.6 quenched them from the melt at a median rate of about 70 K/ps, with springs to keep hot anions from pairing. r²SCAN, in an earlier build of our DFT code, then aged each by keeping whichever of over 100 local disturbances lowered it, and r²SCAN+rVV10 relaxed it to zero stress. This record uses 2 of them.", "check_against_measurements": "We found no measured energy of solution or charge level to check these against. Ten ions' bonds in silica, two silicate glasses and As₂Se₃ were a mean of 3.7% from those in X-ray absorption, and mostly too long, which missed our mark of 3%. The measured ions have compensating charges nearby, which these lack, and six are in a glass of another composition.", "known_errors": "Cells scatter by a median 0.14 eV, and in 10 trials another seed's first search moved the stablest energy by a mean of 0.15 eV (each about 6% of a typical one), and at worst by 0.65 eV. In cells four times as large, 9 energies at charge +1 moved by a mean of 0.02 eV (about 1%), 16 at +2 by 0.10 eV (2%), and 10 at higher charges by 0.25 eV (5%), and at worst by 0.53 eV. About a tenth of charged sites have a potential that is centred away from the guest, and can be further off. VASP's r²SCAN, at the same structures, differed from 21 energies of solution by a mean of 0.04 eV (1.5%). A search twice as hard found a site over 0.1 eV lower for 16 of 81 charges, and ended that much higher for 3. Real films have rarer and deeper sites, and other defects, than a few small cells do, and their density may differ.", "film_alone": {"atoms_in_a_cell": {"Ca": 11, "Mg": 11, "O": 66, "Si": 22}, "density_g_per_cm3": 2.88, "r²SCAN_permittivity_at_Γ_as_a_median_of_three_cells": {"static": 7.91, "optical": 2.63}, "gap_at_Γ_eV": {"r²SCAN": 4.8, "r²SCAN+rVV10": 4.7, "PBEsol": 4.13, "HSE06": 5.9, "DD-PBE0": 7.95}}, "definitions": "An energy of solution is that of moving one atom from its own crystal (bcc Nb, relaxed in each semilocal method on a dense mesh), or from the vacuum, to the lowest site found in a cell. Any electrons go to or from the middle of that method's gap. A real contact sets another Fermi level, and each eV higher adds the charge × 1 eV, so a negative energy needn't mean that the metal dissolves. A charge is the whole cell's, and needn't be the guest's oxidation state. Its images are corrected by Kumagai and Oba's scheme. Charges from 0 to +4 were tried. A learned potential relaxed over 100 starts in a cell, in its voids and its bonds, and at each charge r²SCAN relaxed the lowest few and some others. In cell 1 r²SCAN also started from low sites found there for Cr, Sn, Ca and Ta. In cell 2 r²SCAN also started from low sites found there for Pt, Zr and Ta. The guest replaces no atom, so a slow reaction with the film could end lower. A charge has values only if r²SCAN leaves no loose electron, hole or spin in the film in at least half of the cells, though the film's own bonds may take up or give a pair of electrons. A level under 0 or over the gap lies in a band. Two of the film's atoms count as bonded up to 0.33 Å over their covalent radii's sum, unless both are Si, Ge, B or P and they share two or more N, O or C neighbours. A bond is listed as broken or made only if their distance also changes by over 0.5 Å, and a metal's contacts with metals, Si or Ge aren't listed.", "stablest_charge_at_mid-gap": {"r²SCAN": "+3", "r²SCAN+rVV10": "+3", "PBEsol": "+3", "HSE06": "+3", "DD-PBE0": "+3"}, "its_mean_energy_of_solution_eV": {"from_its_crystal": {"r²SCAN": -0.28, "r²SCAN+rVV10": -0.52, "PBEsol": 0.12}, "from_the_free_atom": {"r²SCAN": -6.7, "r²SCAN+rVV10": -7.28, "PBEsol": -7.59, "HSE06": -7.32, "DD-PBE0": -8.01}}, "references'_moments_μB": {"the_free_atom": 5.0}, "mean_charge_levels_over_the_valence_edge_eV": {"r²SCAN": {"+4/+3": 1.87, "+3/+2": 2.74, "+2/+1": 3.13, "+1/0": 3.62}, "r²SCAN+rVV10": {"+4/+3": 1.86, "+3/+2": 2.73, "+2/+1": 3.12, "+1/0": 3.62}, "PBEsol": {"+4/+3": 1.84, "+3/+2": 2.17, "+2/+1": 2.98, "+1/0": 3.04}, "HSE06": {"+4/+3": 2.66, "+3/+2": 3.64, "+2/+1": 3.96, "+1/0": 4.51}, "DD-PBE0": {"+4/+3": 3.81, "+3/+2": 5.02, "+2/+1": 5.1, "+1/0": 5.94}}, "methods_agree_on": {"the_stablest_charge": true, "the_sign_from_its_crystal": false, "the_sign_from_the_free_atom": true}, "by_charge": {"0": {"mean_from_its_crystal_eV": {"r²SCAN": 2.01, "r²SCAN+rVV10": 1.89, "PBEsol": 2.12}, "mean_from_the_free_atom_eV": {"r²SCAN": -4.41, "r²SCAN+rVV10": -4.87, "PBEsol": -5.58, "HSE06": -4.07, "DD-PBE0": -3.87}, "r²SCAN_lowest_sites": {"cell 1": {"from_its_crystal_eV": 2.34, "film's_bonds_changed": {"broken": {"Ca–O": 19, "Mg–O": 12, "Si–O": 4}, "made": {"Ca–O": 18, "Mg–O": 12, "Si–O": 3}}, "neighbours_Å": "O 1.93, O 2.23, O 2.32, O 2.41, Si 2.48, O 2.70, Mg 3.01", "guest's_Bader_charge_e": 1.17, "cell's_moment_μB": 1.0, "guest's_Hirshfeld_moment_μB": 0.64, "highest_filled_level": {"over_the_film's_valence_edge_eV": 3.77, "share_on_the_guest": 0.55}, "atoms_within_3.6_Å_of_the_guest_xyz": "O -0.52 -1.58 -0.97; O 1.46 1.65 0.33; O 1.98 -0.40 -1.13; O -2.17 -0.17 1.05; Si -1.93 1.05 -1.15; O 1.59 -1.92 1.04; Si 2.62 0.98 -0.61; Mg -2.37 -1.78 -0.22; Mg 0.65 -1.15 2.71; O -0.59 1.31 2.71; Ca 0.56 -0.42 -3.01; Si -1.76 0.19 2.56; O -3.06 -0.18 -1.39; Mg 1.58 1.96 2.36; Ca 0.98 -3.22 -1.26"}, "cell 2": {"from_its_crystal_eV": 1.68, "film's_bonds_changed": {"broken": {"Ca–O": 16, "Mg–O": 15, "Si–O": 10}, "made": {"Ca–O": 18, "Mg–O": 17, "Si–O": 6, "Si–Si": 1}}, "neighbours_Å": "O 1.82, O 2.06, O 2.06, O 2.08, Si 2.61, O 2.66", "guest's_Bader_charge_e": 2.26, "cell's_moment_μB": 1.0, "guest's_Hirshfeld_moment_μB": 0.76, "highest_filled_level": {"over_the_film's_valence_edge_eV": 3.11, "share_on_the_guest": 0.63}, "lowest_empty_level": {"over_the_film's_valence_edge_eV": 4.56, "share_on_the_guest": 0.57}, "atoms_within_3.6_Å_of_the_guest_xyz": "O -1.74 -0.06 0.52; O 0.44 1.27 -1.56; O 1.23 -1.37 0.94; O 0.20 1.08 1.77; Si -1.39 -1.68 -1.45; O 2.48 0.94 0.22; O 2.34 -1.01 -1.62; Si 0.85 -1.93 2.43; Mg 3.09 -1.00 0.29; Mg 1.27 0.11 -3.03; Si -0.55 2.29 -2.38; Mg -2.29 -1.26 2.08; Si -0.87 1.54 2.89; O -2.34 -2.45 -0.33; O -0.67 -2.31 2.55"}}}, "+1": {"mean_from_its_crystal_eV": {"r²SCAN": 0.79, "r²SCAN+rVV10": 0.63, "PBEsol": 1.14}, "mean_from_the_free_atom_eV": {"r²SCAN": -5.63, "r²SCAN+rVV10": -6.13, "PBEsol": -6.56, "HSE06": -5.62, "DD-PBE0": -5.83}, "r²SCAN_lowest_sites": {"cell 1": {"from_its_crystal_eV": 0.82, "charge_correction_in_that_eV": 0.25, "film's_bonds_changed": {"broken": {"Ca–O": 19, "Mg–O": 13, "Si–O": 4}, "made": {"Ca–O": 19, "Mg–O": 13, "Si–O": 3}}, "neighbours_Å": "O 1.95, O 2.21, O 2.26, O 2.27, O 2.41, Si 2.55, O 2.82", "guest's_Bader_charge_e": 1.72, "cell's_moment_μB": 2.0, "guest's_Hirshfeld_moment_μB": 1.42, "highest_filled_level": {"over_the_film's_valence_edge_eV": 2.93, "share_on_the_guest": 0.6}, "lowest_empty_level": {"over_the_film's_valence_edge_eV": 4.28, "share_on_the_guest": 0.37}, "atoms_within_3.6_Å_of_the_guest_xyz": "O -0.48 -1.49 -1.16; O -1.96 -0.31 0.96; O 1.45 1.71 0.27; O 1.89 -0.33 -1.20; O 1.37 -1.62 1.15; Si -1.94 1.06 -1.27; O -0.38 0.92 2.64; Si 2.62 1.02 -0.68; Mg -2.31 -1.80 -0.35; Si -1.74 0.02 2.53; Ca 0.56 -0.42 -3.14; Mg 0.63 -1.14 2.98; Mg 1.76 1.73 2.29; O -3.05 -0.16 -1.43"}, "cell 2": {"from_its_crystal_eV": 0.76, "charge_correction_in_that_eV": 0.21, "film's_bonds_changed": {"broken": {"Ca–O": 16, "Mg–O": 15, "Si–O": 10}, "made": {"Ca–O": 19, "Mg–O": 20, "Si–O": 7, "Si–Si": 1}}, "neighbours_Å": "O 2.00, O 2.05, O 2.05, O 2.10, O 2.23, O 2.44", "guest's_Bader_charge_e": 2.08, "cell's_moment_μB": 2.0, "guest's_Hirshfeld_moment_μB": 1.51, "highest_filled_level": {"over_the_film's_valence_edge_eV": 3.16, "share_on_the_guest": 0.65}, "lowest_empty_level": {"over_the_film's_valence_edge_eV": 4.16, "share_on_the_guest": 0.61}, "atoms_within_3.6_Å_of_the_guest_xyz": "O -0.62 0.90 1.67; O 0.92 -1.50 1.04; O -0.16 1.28 -1.59; O -0.98 -1.19 -1.43; O 1.91 1.04 0.46; O 1.71 -0.94 -1.48; Mg 0.15 -0.19 -2.97; Mg 2.81 -0.93 0.37; Si 0.31 -2.03 2.46; Si -2.46 -1.77 -1.38; Si 2.50 2.24 -0.42; Ca 1.65 1.14 2.77; Si -1.29 2.24 -2.25; O -1.24 -2.37 2.37; Si -1.56 1.42 2.90"}}}, "+2": {"mean_from_its_crystal_eV": {"r²SCAN": 0.06, "r²SCAN+rVV10": -0.14, "PBEsol": 0.22}, "mean_from_the_free_atom_eV": {"r²SCAN": -6.36, "r²SCAN+rVV10": -6.9, "PBEsol": -7.48, "HSE06": -6.63, "DD-PBE0": -6.96}, "r²SCAN_lowest_sites": {"cell 1": {"from_its_crystal_eV": 0.12, "charge_correction_in_that_eV": 0.83, "film's_bonds_changed": {"broken": {"Ca–O": 20, "Mg–O": 14, "Si–O": 4}, "made": {"Ca–O": 18, "Mg–O": 14, "Si–O": 3}}, "neighbours_Å": "O 1.80, O 2.19, O 2.21, O 2.22, O 2.38, Si 2.61, O 2.73", "guest's_Bader_charge_e": 2.1, "cell's_moment_μB": 1.0, "guest's_Hirshfeld_moment_μB": 0.78, "highest_filled_level": {"over_the_film's_valence_edge_eV": 1.44, "share_on_the_guest": 0.67}, "lowest_empty_level": {"over_the_film's_valence_edge_eV": 3.13, "share_on_the_guest": 0.6}, "atoms_within_3.6_Å_of_the_guest_xyz": "O -0.58 -1.38 -0.99; O 1.46 1.62 0.23; O -1.96 -0.17 0.99; O 1.73 -0.30 -1.36; O 1.49 -1.49 1.11; Si -1.93 1.19 -1.30; O -0.24 1.00 2.52; Si 2.62 0.91 -0.77; Si -1.65 0.15 2.54; Mg -2.54 -1.65 -0.24; Mg 0.72 -1.05 2.97; O -3.05 -0.01 -1.43; Mg 1.85 1.79 2.24; Ca 0.67 -0.22 -3.37; Ca 1.13 -2.96 -1.50"}, "cell 2": {"from_its_crystal_eV": -0.01, "charge_correction_in_that_eV": 0.88, "film's_bonds_changed": {"broken": {"Ca–O": 17, "Mg–O": 15, "Si–O": 10}, "made": {"Ca–O": 19, "Mg–O": 20, "Si–O": 7, "Si–Si": 1}}, "neighbours_Å": "O 1.89, O 2.02, O 2.02, O 2.02, O 2.09, O 2.38", "guest's_Bader_charge_e": 2.54, "cell's_moment_μB": 1.0, "guest's_Hirshfeld_moment_μB": 0.79, "highest_filled_level": {"over_the_film's_valence_edge_eV": 1.93, "share_on_the_guest": 0.67}, "lowest_empty_level": {"over_the_film's_valence_edge_eV": 3.11, "share_on_the_guest": 0.62}, "atoms_within_3.6_Å_of_the_guest_xyz": "O -0.97 0.62 1.50; O -0.17 1.26 -1.57; O 0.88 -1.49 1.05; O -1.04 -1.13 -1.32; O 1.79 1.00 0.39; O 1.64 -0.94 -1.46; Mg 0.14 -0.19 -2.99; Mg 2.81 -1.04 0.38; Si 0.28 -2.06 2.46; Si 2.45 2.22 -0.47; Si -2.49 -1.80 -1.35; Si -1.31 2.21 -2.25; Ca 1.72 1.08 2.79; Si -1.65 1.32 2.87; O -1.28 -2.39 2.35"}}}, "+3": {"mean_from_its_crystal_eV": {"r²SCAN": -0.28, "r²SCAN+rVV10": -0.52, "PBEsol": 0.12}, "mean_from_the_free_atom_eV": {"r²SCAN": -6.7, "r²SCAN+rVV10": -7.28, "PBEsol": -7.59, "HSE06": -7.32, "DD-PBE0": -8.01}, "r²SCAN_lowest_sites": {"cell 1": {"from_its_crystal_eV": -0.18, "charge_correction_in_that_eV": 1.51, "film's_bonds_changed": {"broken": {"Ca–O": 8, "Mg–O": 1}, "made": {"Ca–O": 5, "Mg–O": 1}}, "neighbours_Å": "O 2.08, O 2.10, O 2.11, O 2.24, O 2.24, O 2.32", "guest's_Bader_charge_e": 2.06, "cell's_moment_μB": 2.0, "guest's_Hirshfeld_moment_μB": 1.53, "highest_filled_level": {"over_the_film's_valence_edge_eV": 2.09, "share_on_the_guest": 0.67}, "lowest_empty_level": {"over_the_film's_valence_edge_eV": 3.21, "share_on_the_guest": 0.69}, "atoms_within_3.6_Å_of_the_guest_xyz": "O 0.74 1.93 -0.22; O 1.92 -0.74 0.45; O -0.79 -1.85 0.62; O -2.05 0.55 0.70; O 0.37 0.29 2.19; O -0.36 -0.31 -2.27; Si 1.91 -0.31 2.08; Mg -1.45 -0.81 2.47; Ca -1.12 2.22 2.09; Si -1.85 -0.97 -2.62; O -2.96 -0.29 -1.65; Si -3.36 0.55 -0.32; Ca 0.81 2.04 -2.64; Ca 1.60 -1.76 -2.49; Si -0.58 -3.44 0.79"}, "cell 2": {"from_its_crystal_eV": -0.38, "charge_correction_in_that_eV": 1.36, "film's_bonds_changed": {"broken": {"Ca–O": 9, "Mg–O": 7, "Si–O": 3}, "made": {"Ca–O": 7, "Mg–O": 11, "Si–O": 2}}, "neighbours_Å": "O 2.17, O 2.19, O 2.20, O 2.21, O 2.22, O 2.23, O 2.35", "guest's_Bader_charge_e": 2.07, "cell's_moment_μB": 2.0, "guest's_Hirshfeld_moment_μB": 1.57, "highest_filled_level": {"over_the_film's_valence_edge_eV": 2.01, "share_on_the_guest": 0.7}, "atoms_within_3.6_Å_of_the_guest_xyz": "O 0.89 0.56 1.90; O -1.76 1.07 0.76; O 0.70 2.08 -0.19; O -0.75 -1.58 1.35; O -1.10 -1.58 -1.11; O -1.12 0.99 -1.65; O 1.79 -1.14 -1.01; Si -1.66 -2.33 0.22; Si -2.45 1.51 -0.68; Mg -0.23 2.47 1.62; Mg 0.67 -2.14 -2.42; Si -0.61 0.66 -3.18; Ca 3.09 0.33 1.42; Ca -2.18 -0.28 2.75; Si 0.51 0.60 3.51"}}}, "+4": {"mean_from_its_crystal_eV": {"r²SCAN": 0.25, "r²SCAN+rVV10": -0.03, "PBEsol": 0.34}, "mean_from_the_free_atom_eV": {"r²SCAN": -6.17, "r²SCAN+rVV10": -6.79, "PBEsol": -7.36, "HSE06": -7.03, "DD-PBE0": -7.84}, "r²SCAN_lowest_sites": {"cell 1": {"from_its_crystal_eV": 0.3, "charge_correction_in_that_eV": 3.21, "film's_bonds_changed": {"broken": {"Ca–O": 6, "Mg–O": 3, "Si–O": 1}, "made": {"Ca–O": 2, "Si–O": 1}}, "neighbours_Å": "O 1.86, O 2.06, O 2.12, O 2.13, O 2.18, O 2.35", "guest's_Bader_charge_e": 2.52, "cell's_moment_μB": 1.0, "guest's_Hirshfeld_moment_μB": 0.81, "highest_filled_level": {"over_the_film's_valence_edge_eV": 0.76, "share_on_the_guest": 0.68}, "lowest_empty_level": {"over_the_film's_valence_edge_eV": 2.28, "share_on_the_guest": 0.63}, "atoms_within_3.6_Å_of_the_guest_xyz": "O -1.49 0.75 0.82; O 2.05 0.21 -0.06; O 0.21 -2.00 -0.66; O -0.66 0.49 -1.96; O 0.67 -0.93 1.85; O 0.45 2.26 0.46; Si -0.43 -0.99 3.04; Ca 2.30 1.24 2.06; Ca -0.66 2.82 -1.68; Si 3.17 -0.41 -1.06; Si -1.32 -0.40 -3.12; Mg -1.38 2.74 1.51; Si -0.15 -2.77 -2.05; Mg -3.16 -0.11 1.39; Ca 2.07 -2.62 0.93; O -1.95 -1.27 2.59"}, "cell 2": {"from_its_crystal_eV": 0.21, "charge_correction_in_that_eV": 2.82, "film's_bonds_changed": {"broken": {"Ca–O": 11, "Mg–O": 7, "Si–O": 3}, "made": {"Ca–O": 9, "Mg–O": 11, "Si–O": 2}}, "neighbours_Å": "O 2.03, O 2.08, O 2.11, O 2.15, O 2.15, O 2.21, O 2.21", "guest's_Bader_charge_e": 2.53, "cell's_moment_μB": 1.0, "guest's_Hirshfeld_moment_μB": 0.78, "highest_filled_level": {"over_the_film's_valence_edge_eV": 0.69, "share_on_the_guest": 0.66}, "lowest_empty_level": {"over_the_film's_valence_edge_eV": 1.76, "share_on_the_guest": 0.68}, "atoms_within_3.6_Å_of_the_guest_xyz": "O 0.84 1.84 -0.19; O -0.78 -1.41 1.32; O -1.69 1.06 0.69; O -1.08 -1.51 -1.10; O 0.83 0.54 1.91; O 1.65 -1.03 -1.06; O -1.06 1.01 -1.67; Si -1.70 -2.23 0.23; Si -2.45 1.47 -0.74; Mg -0.25 2.44 1.65; Si -0.60 0.69 -3.23; Mg 0.54 -2.22 -2.46; Ca 3.07 0.41 1.49; Si 1.97 2.93 -0.69"}}}}, "doubts": ["The cells are too small for a higher charge, which may be stabler."], "run_times": ["the guest's starting places, by geometry alone, 2 runs: 9 to 10 s each on 4 vCPUs (AMD EPYC 9755).", "relaxations with a learned potential, and not DFT, 20 runs (111 atoms): 6 to 37 s each on one shared H100.", "relaxations at each charge, in r²SCAN at the searches' cutoff, in our DFT code, 2 runs (111 atoms): 239 to 268 s each on one H100.", "relaxations at each charge, in r²SCAN at the searches' cutoff, in our DFT code, 11 runs (111 atoms): 541 to 1,482 s each on 4 vCPUs (AMD EPYC, AMD EPYC 9755).", "relaxations of the film with the guest taken out, in r²SCAN at the searches' cutoff, in our DFT code, 10 runs (110 atoms): 306 to 1,658 s each on 4 vCPUs (AMD EPYC 9755).", "single points in r²SCAN, with the search for lower states, in our DFT code, 10 runs (110 atoms): 58 to 310 s each on 8 vCPUs (AMD EPYC 9755).", "single points in r²SCAN, then r²SCAN+rVV10, then PBEsol, with the search for lower states, in our DFT code, 12 runs (110 to 111 atoms): 50 to 528 s each on 8 vCPUs (AMD EPYC, AMD EPYC 9755, Intel Xeon).", "single points in HSE06, then DD-PBE0, with the search for lower states, in our DFT code, 2 runs (110 atoms): 20 to 23 s each on one H200.", "single points in HSE06, then DD-PBE0, with the search for lower states, in our DFT code, 10 runs (111 atoms): 26 to 54 s each on one H100.", "the free atom in r²SCAN, in our DFT code (1 atoms): 62 s on 8 vCPUs (AMD EPYC).", "the free atom in r²SCAN+rVV10, in our DFT code (1 atoms): 88 s on 8 vCPUs (AMD EPYC).", "the free atom in PBEsol, in our DFT code (1 atoms): 135 s on 8 vCPUs (AMD EPYC).", "the free atom in HSE06, in our DFT code (1 atoms): 79 s on 8 vCPUs (AMD EPYC).", "the free atom in DD-PBE0, in our DFT code (1 atoms): 166 s on 8 vCPUs (AMD EPYC 9755).", "the guest's own crystal, relaxed in r²SCAN, in our DFT code (1 atoms): 11 s on 8 vCPUs (AMD EPYC).", "the guest's own crystal, relaxed in r²SCAN+rVV10, in our DFT code (1 atoms): 13 s on 8 vCPUs (AMD EPYC).", "the guest's own crystal, relaxed in PBEsol, in our DFT code (1 atoms): 10 s on 8 vCPUs (AMD EPYC)."]}